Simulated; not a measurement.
{"formula": "CsCrSnF6", "space_group": "Cm", "property": "effective masses", "method": {"name": "r²SCAN+U without spin–orbit coupling or phonons, as the bare bands' conductivity masses, averaged over each edge's carriers at 300 K", "program": "The DFT code and BoltzTraP2 26.3.1"}, "notes": ["A carrier's mass is the harmonic mean over directions.", "The distance to the next band is the least at one k-point, among the states within 0.1 eV of the edge.", "A density-of-states mass is that of one band with both spins which would hold as many carriers.", "The moments are held in their order, which a real crystal may have lost at 300 K. Another order, even of nearly the same energy, can halve or double a heavy mass.", "Values are capped at 50 mₑ. A heavier mass is only rough, and the interpolation's noise can make it far too light.", "These masses can depend strongly on the U, and with the same U two codes differed by a quarter in one of our tests. Real carriers in such a crystal may hop as small polarons, which are left out.", "Coordinates of k are in the reciprocal axes of the conventional cell.", "The remaining notes are on the crystal's structure and ground state.", "In our tests on five chlorides and bromides, the gap in r²SCAN with a U was up to 1.5 eV too narrow. We have tested no fluoride, whose gap may be several eV too narrow.", "r²SCAN+U can choose the wrong magnetic order, or give one to a crystal that really has none."], "caution": "Some of these results are doubtful; see the notes after them.", "values": {"electron_mass_mₑ": 6.3, "electron_masses_by_direction_mₑ": {"along b": 4.1, "at 6° from a": 6.9, "at 6° from the normal to the ab plane": 11}, "electron_density_of_states_mass_mₑ": 5.1, "effective_density_of_conduction_states_at_300_K_per_cm3": 2.9e+20, "conduction_bottom_at": "zone-boundary point k = (0.5, 0.5, −0.5)", "distance_to_the_next_conduction_band_of_its_spin_eV": 0.16, "distance_to_the_conduction_bottom_of_the_other_spin_eV": 0.69, "hole_mass_mₑ": 4.7, "hole_masses_by_direction_mₑ": {"along b": 3.0, "along a": 3.6, "along c": "over 50"}, "hole_density_of_states_mass_mₑ": 6.2, "effective_density_of_valence_states_at_300_K_per_cm3": 3.9e+20, "valence_top_at": "near k = (0.02, 0.65, 0.5)", "distance_to_the_next_valence_band_of_its_spin_eV": 0.28, "distance_to_the_valence_top_of_the_other_spin_eV": 0.5}, "structure": {"cell": {"a": 9.788, "b": 5.825, "c": 5.765, "beta": 90.06}, "sites": [["Cs", "2a", 0, 0, 0], ["Cr", "2a", 0.3475, 0, 0.4105], ["Sn", "2a", 0.6581, 0, 0.4949], ["F", "2a", 0.2123, 0, 0.6333], ["F", "2a", 0.5107, 0, 0.205], ["F", "4b", 0.25, 0.2411, 0.246], ["F", "4b", 0.4563, 0.2245, 0.5626]], "relaxed_in": "r²SCAN+U (U = 1 eV on Cr)", "starting_structure": "a calculated one from the Alexandria database"}, "ground_state": {"method": "r²SCAN+U", "program": "dft", "energy_above_hull_meV_per_atom": 21, "magnetic_order": "ferromagnetic", "kind_of_order_is_decided_in_this_method": false}, "notes_on_the_results": {"notes": ["Holes, whose edge lies at a point near k = (0.02, 0.65, 0.5): 2.95 mₑ along b, 3.59 along a and 63 along c, with a harmonic mean of 4.73. Their density-of-states mass, that of one band with both spins which would hold as many carriers as all their valleys do, is 6.19 mₑ. At the edge's own wavevector, the next band of its spin lies 0.41 eV lower. Among the states within 0.1 eV of the edge, that vertical distance falls to about 0.28 eV. The other spin's edge lies about 0.50 eV lower.", "The remaining notes are on the crystal's structure and ground state.", "The crystal's relaxation began in space group P1 with 9 atoms in the primitive cell, and ended within 0.03 Å of the higher symmetry of space group Cm.", "The magnetic order is undecided, since the lowest states are too close to rank with confidence.", "The gap depends on the order: in r²SCAN+U and on the same k-points, another state, with opposed spins and no net moment, has a gap that is 0.20 eV wider."], "on_the_method": {"known_error": "We have no test on magnets or on bands as narrow as its electrons' and holes', whose masses depend strongly on the functional and the U, and whose real carriers often hop as small polarons."}}, "run_times": {"this_property": ["r²SCAN+U single point with band energies, 5 runs (9 atoms, 280 k-points, spin-polarised): from 10 s (bands at 1 k-point) to 59 s (bands at 320 k-points) on 16 vCPUs, summing to 2.5 min.", "BoltzTraP2, band interpolation and Boltzmann transport (9 atoms, 5 bands, 429 irreducible k-points): 9 s on 4 vCPUs (AMD EPYC).", "Together these used 41 vCPU-minutes."]}}